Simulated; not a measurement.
{"step": "tmm* → CH2C(CH)CH2* + H*", "abbreviations": {"tmm": "trimethylenemethane, C4H6"}, "face": "CsCl-type RuSi(110)", "about": "Part of a network of reactions for the thermal atomic layer deposition of RuSi on itself. The slab was cut from the crystal at rev-vdW-DF2's lattice (a = 2.931 Å), and is 6.3 Å thick, with its lowest 50% of atoms held and Ru and Si outermost. In rev-vdW-DF2 it had the lowest surface energy of 8 endings of 5 low-index faces that aren't polar, each in its smallest cell, at chemical potentials midway between those of the film's equilibria with its two neighbouring solids. In rev-vdW-DF2's tests of this slab with Cl, CO and an adatom, a finer k-mesh than the energies' moved an energy of adsorption by up to 0.03 eV (1.5%), a wider cell (where the site was the same) by 0.02 eV (1.1%), and more held layers by 0.04 eV (2.2%), where the percentages are of those energies' mean size. The film is taken to be this form of the crystal, though it may grow in another, or be amorphous.", "method": "Plane-wave PAW DFT in our DFT code. rev-vdW-DF2 made the structures and vibrations, from starts that learned potentials proposed, and r²SCAN+rVV10, optB88-vdW and RPBE are single points on those structures. optB88-vdW is close kin to rev-vdW-DF2, so their agreement shows little, and RPBE has no dispersion, so it binds large fragments too weakly. A star marks what is adsorbed. Each fragment is alone in its cell on a clean face, where a film that grows is crowded and rough. Energies are electronic, with no zero-point energy unless they say so. The slab is Ru32Si32, with its lowest 32 atoms held, in a cell of 0.97 nm² by 22.5 Å, with a dipole correction. Its k-mesh is 2×2 shifted for structures and 3×3 for energies, which are extrapolated from a Gaussian smearing of 0.2 eV. Each energy had a search for lower electronic states. rev-vdW-DF2's also tested for a magnet, and the other methods have spin only where it found one. Wavenumbers are with the slab held still, so by the reduced mass the stretch of a bond to one of its atoms is too low, by up to about half where that atom is much the lighter. Reactants and products are each at their lowest found, and apart, from runs that aren't among those timed here. Atoms count as bonded within 1.22 times the sum of their covalent radii plus 0.1 Å, and hollows of different stacking aren't told apart.", "search": "The learned potential PET-MAD began 18 scans and 40 guesses with the bonds half made, and refined the lowest, which it also tried at 24 other places. Another learned potential climbed from 32 copies of the lowest tops. DFT tried 2 of the lowest paths, and a lower one may exist. Moves between sites and conformers are taken to be faster than the step. One calculator jumped between all these structures, which is the likely cause of any warning on its trajectory's energy.", "known_errors": ["Against 15 barriers of small molecules on Ru, Rh, Ir and NiAl, derived from measurements (three are those of functionals that match molecular beams, one of them RPBE), the mean absolute error was 0.41 eV (46% of the mean size) in rev-vdW-DF2, 0.50 (55%) in r²SCAN+rVV10, 0.35 (39%) in optB88-vdW and 0.16 (18%) in RPBE. On average rev-vdW-DF2 put the 7 from the gas 0.56 eV (77%) too low, the 5 splittings on the surface 0.29 eV (31%) too low and the 3 recombinations 0.28 eV (22%) too high. In rev-vdW-DF2, 29 differences between them of over 0.2 eV (0.87 on average) were 58% off, and 86% had the right sign. So rev-vdW-DF2 missed our pass mark (0.2 eV and 25%, with differences under 50% off and 85% right in sign). RPBE met it. Trends between faces are barely tested. No measured case had a halogen, a precursor or a large ligand, or was on Mo or a silicide.", "A random 162 steps were searched again on PET-MAD alone, about three times as hard and from another seed. In rev-vdW-DF2 its top was over 0.1 eV lower (about 14% of a typical barrier) in 24, and that much higher in 11. Only 10 of the lower ones were converged saddles that lead to the products, and those were at most 0.5 eV lower.", "As a test of the program alone, VASP made r²SCAN+rVV10 single points on the same structures for 1099 steps of smaller fragments without spin. Its barriers differed from our DFT code's by a mean 0.004 eV (0.6% of their mean size), and by at most 0.03."], "outcome": "The top is a saddle that was converged on DFT's forces, with a negative curvature along its mode. DFT relaxations from its two sides gave the structures before and after it. Those could stop at 0.05 eV/Å, so either may be a shelf and no true minimum.", "top_above_the_reactants_eV": {"rev-vdW-DF2": 1.08, "r²SCAN+rVV10": 1.05, "optB88-vdW": 1.22, "RPBE": 1.32, "range": "0.27 eV, 23% of their mean size (0.17 eV without RPBE)"}, "reaction_energy_eV": {"rev-vdW-DF2": 0.55, "r²SCAN+rVV10": 0.56, "optB88-vdW": 0.7, "RPBE": 0.73, "range": "0.18 eV, 28% of their mean size (0.15 eV without RPBE)", "signs": "agree"}, "rates": {"about": "By transition-state theory, at kT/h over the highest in free energy of the top and the two sides, with no tunnelling, diffusion or count of equivalent paths. Where two fragments meet, a constant is per site, and is to be multiplied by both coverages. The adsorbate's atoms vibrate harmonically on a rigid slab, with imaginary modes and those under 50 cm⁻¹ raised to that, which understates the entropy of what is loosely bound.", "°C": [200, 300, 400], "forward": {"rev-vdW-DF2_zero_point_change_to_the_top_eV": -0.15, "rev-vdW-DF2_prefactor_over_the_top_at_300_°C_per_s": "2.7e+12", "log10_rate_constant_per_s": {"rev-vdW-DF2": [2.5, 4.3, 5.5], "r²SCAN+rVV10": [2.8, 4.5, 5.8], "optB88-vdW": [0.9, 3.0, 4.4], "RPBE": [-0.1, 2.1, 3.7], "range": [2.9, 2.4, 2.1], "range_without_RPBE": [1.9, 1.5, 1.4]}}, "backward": {"rev-vdW-DF2_zero_point_change_to_the_top_eV": -0.02, "rev-vdW-DF2_prefactor_over_the_top_at_300_°C_per_s": "4.6e+12", "log10_rate_constant_per_s": {"rev-vdW-DF2": [7.3, 8.3, 8.9], "r²SCAN+rVV10": [7.7, 8.6, 9.2], "optB88-vdW": [7.3, 8.3, 8.9], "RPBE": [6.6, 7.6, 8.4], "range": [1.1, 1.0, 0.8], "range_without_RPBE": [0.4, 0.3, 0.3]}}}, "in_rev-vdW-DF2": {"apart": {"tmm*": "C to 1 Ru (×2); C to 1 Si", "CH2C(CH)CH2*": "C to 1 Ru and 1 Si; C to 1 Ru (×3)", "H*": "H to 1 Ru"}, "along_the_path": {"before": {"eV_against_the_top_on_the_structures_mesh": -0.52, "parting_C1–H3_Å": 1.13, "bonded": "C to 1 Si (×2); C to 1 Ru (×2)"}, "top": {"eV_against_the_top_on_the_structures_mesh": 0.0, "parting_C1–H3_Å": 1.69, "bonded": "C to 1 Ru and 1 Si; H to 1 Ru; C to 1 Ru (×2); C to 1 Si"}, "after": {"eV_against_the_top_on_the_structures_mesh": -0.22, "parting_C1–H3_Å": 2.48, "bonded": "C to 1 Ru and 1 Si; H to 1 Ru; C to 1 Ru (×2); C to 1 Si"}}, "at_the_top": {"bonds_to_the_slab_Å": {"C1–Si(s)": [1.88], "C1–Ru(s)": [2.31], "H3–Ru(s)": [1.65], "C4–Ru(s)": [2.27], "C5–Si(s)": [1.99], "C8–Ru(s)": [2.27]}, "own_bonds_Å": {"C1–C4": 1.49, "C4–C5": 1.51, "C4–C8": 1.4}, "bader_charge_e": -1.4, "bader_charges_e": {"C1": -0.78, "C4": -0.07, "C5": -0.55, "C8": -0.12}, "work_function_eV": {"clean": 5.14, "with_it": 4.46}, "d_band_centre_of_the_bonded_atoms_when_clean_eV": -1.33, "largest_move_of_a_slab_atom_Å": 0.29, "wavenumbers_cm-1": "804i 138 198 258 329 395 409 497 535 586 636 656 775 816 898 917 945 1016 1043 1129 1190 1337 1384 1460 1859 2933 2944 2987 3032 3117", "structure_Å": "C1 0.00 0.00 1.48; H2 0.73 0.22 2.28; H3 -0.60 1.57 1.63; C4 -1.12 -0.91 1.86; C5 -0.78 -2.38 2.00; H6 -1.47 -2.92 2.66; H7 0.25 -2.54 2.36; C8 -2.39 -0.45 2.23; H9 -3.11 -1.14 2.67; H10 -2.54 0.61 2.48; Si(s) 0.75 -0.70 -0.09; Ru(s) -0.44 1.71 0.00; Ru(s) -2.30 -0.56 -0.04; Si(s) -1.20 -2.99 0.16"}}, "run_times": ["a search for a fragment's poses with the learned potential PET-MAD (74 atoms): 364 s on 16 vCPUs (AMD EPYC).", "a search for a step's saddles with the learned potential PET-MAD (74 atoms): 712 s on 16 vCPUs (AMD EPYC).", "rev-vdW-DF2 search for a saddle and its ends in our DFT code, with the learned potential PET-MAD choosing the steps (74 atoms): 253 s on 16 vCPUs (AMD EPYC).", "rev-vdW-DF2 relaxation of a slab in our DFT code (64 atoms): 22 s on 16 vCPUs (AMD EPYC).", "rev-vdW-DF2 single point on a slab in our DFT code, with a search for lower electronic states, 3 runs (64 to 74 atoms): 13 to 254 s each on 16 vCPUs (AMD EPYC).", "r²SCAN+rVV10 single point on a slab in our DFT code, with a search for lower electronic states, 2 runs (64 to 74 atoms): 57 to 179 s each on 16 vCPUs (AMD EPYC, Intel Xeon).", "optB88-vdW single point on a slab in our DFT code, with a search for lower electronic states, 2 runs (64 to 74 atoms): 25 to 30 s each on 16 vCPUs (AMD EPYC).", "RPBE single point on a slab in our DFT code, with a search for lower electronic states, 2 runs (64 to 74 atoms): 15 to 26 s each on 16 vCPUs (AMD EPYC).", "searches for saddles and their ends with a learned potential, and not DFT (74 atoms): 17 s on one shared H100.", "rev-vdW-DF2 force constants of an adsorbate by finite differences in our DFT code, 2 runs (74 atoms): 201 to 254 s each on 16 vCPUs (AMD EPYC)."]}